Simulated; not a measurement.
{"formula": "Ga2O3", "space_group": "P6_3/mmc", "property": "Bader charges", "method": {"name": "r²SCAN, with Bader's analysis of the density", "program": "our DFT code", "known_error": "In our tests on over 100 crystals, our DFT code's and VASP's mean charges of an element differed by 0.01 e in the median, and by about 0.3 e at most, in perchlorates, where our DFT code's match a calculation with all the electrons."}, "notes": ["A Bader charge is not an oxidation state: in a salt it's usually smaller, and in an alloy it also counts how the atoms share the space.", "Our own script averages the atoms' charges, and gives any maximum of the density on a bond between two like atoms of a non-metal or metalloid to those atoms.", "The remaining notes are on the crystal's structure and ground state.", "The gap in r²SCAN is typically 20 to 30% too narrow, by our tests."], "caution": "The crystal's structure or ground state is in some doubt; see the notes after the results.", "structure": {"cell": {"a": 3.144, "c": 11.899}, "sites": [["Ga", "2a", 0, 0, 0], ["Ga", "2c", "1/3", "2/3", 0.25], ["O", "2b", 0, 0, 0.25], ["O", "4f", "1/3", "2/3", 0.0808]], "relaxed_in": "r²SCAN", "starting_structure": "a calculated one from the Alexandria database"}, "values": {"mean_charges_e": {"Ga": 1.99, "O": -1.33}, "mean_basin_volumes_Å3": {"Ga": 7.5, "O": 12.0}}, "ground_state": {"method": "r²SCAN", "program": "our DFT code", "energy_above_hull_meV_per_atom": 82, "magnetic_order": "none"}, "notes_on_the_results": {"notes": ["The remaining notes are on the crystal's structure and ground state.", "The crystal lies 82 meV per atom above another structure of this formula, a measured one (COD 2004987) in space group C2/m."]}, "run_times": {"this_property": ["Our DFT code, r²SCAN single point with Bader charges (10 atoms, 576 k-points): 10 s on 4 vCPUs (AMD EPYC)."]}}